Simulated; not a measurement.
{"formula": "CrNiIr", "space_group": "P2_1/m", "property": "magnetic moments under pressure", "method": {"name": "r²SCAN, from cells of slightly less and more volume with the shape and atoms relaxed, at 0 K", "program": "dft", "known_error": "In our tests of r²SCAN on three strongly magnetic metals, the net moment's fall with pressure was within 12% of the measured one in two of them, but three times too small in YFe₂, and in 29 crystals whose d ln m/d ln V was 1 or more, another meta-GGA found no magnetic order in half, and typically differed by a factor of two in the rest."}, "notes": ["r²SCAN can give V, Cr or Mn moments that are too large, or that the real metal lacks, and may then make it far too soft. In one test, on ten metals in which a third or more of the atoms were of those elements and had at least 1 μB, three bulk moduli were 24 to 43% below the measured ones, and the rest within 18%.", "The values leave out spin–orbit coupling.", "The remaining notes are on the crystal's structure and ground state.", "r²SCAN puts the magnetic metals Cr, Fe and Co too low in energy beside many of their compounds, so one that has been made can seem unstable, most of all where that element is among its competing phases.", "r²SCAN can give a metal moments that are too large, or that the real one lacks, and can choose the wrong order."], "structure": {"cell": {"a": 4.543, "b": 4.215, "c": 4.511, "beta": 120.65}, "sites": [["Cr", "2e", -0.0029, 0.25, 0.1763], ["Ni", "2e", 0.3402, 0.25, 0.8379], ["Ir", "2e", 0.671, 0.25, 0.4927]], "relaxed_in": "r²SCAN", "starting_structure": "a calculated one from the Alexandria database"}, "values": {"log_moment_slope_with_log_volume": 3.2, "hydrostatic_bulk_modulus_GPa": 216}, "ground_state": {"method": "r²SCAN", "program": "dft", "energy_above_hull_meV_per_atom": 70, "magnetic_order": "antiferromagnetic"}, "notes_on_the_results": {"notes": ["With 2% less and more volume (steps of 0.02 in ln V), and the shape and atoms relaxed, in the same magnetic order, the pressure changes by +4.54 and −4.08 GPa, which is a bulk modulus of 216 GPa. Each 1% of volume changes a by 0.40%, b by 0.32% and c by 0.32%, and the angles too.", "The integral of the spin density's size, which is 0.89 μB per atom, changes by −6.56% when squeezed and by +6.25% when stretched, so d ln m/d ln V is 3.20."]}, "run_times": {"this_property": ["r²SCAN relaxation in a fixed cell, 7 runs (12 atoms, 576 k-points, spin-polarised): from 30 s (2 steps) to 60 s (4 steps) on 16 vCPUs (AMD EPYC), summing to 4.7 min."]}}